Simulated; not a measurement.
{"formula": "Ba3MgSb2O9", "space_group": "P6_3/mmc", "property": "Seebeck coefficient against doping and temperature", "of": {"carriers": "electrons"}, "method": {"name": "Boltzmann equation at a constant relaxation time, on r²SCAN's bands with spin–orbit coupling", "program": "The DFT code and BoltzTraP2 26.3.1", "known_error": "In our only tests with gaps over 1 eV in r²SCAN, on three oxides and TiCoSb, whose gaps reach 2.2 eV, it fell short of all 14 measured coefficients, typically by a third. Our checks add no k-points between the lines that a note describes, so a value can occasionally be off by several times what they show, above all where many bands cross near an edge, as in a supercell."}, "notes": ["Each mass is that of one parabolic band with as many electrons and the same conductivity or Seebeck coefficient.", "The values without an axis are for grains of all orientations side by side.", "While one sign of carrier conducts, the coefficient depends on how the relaxation time changes with energy, and not on its length. The second set of values has scattering in proportion to the density of states, which in doped crystals missed measurements by more, nearly always falling short, and sometimes had the wrong sign.", "The highest power factor is sought among the dopings of 10¹⁷ to 10²¹ per cm³ that give the coefficient the carriers' own sign, and leave the Fermi level within 0.5 eV of the gap.", "Doping only moves the Fermi level in the static crystal's bands, which is crude at 10²¹ per cm³. Phonon drag and polarons are left out, and whether the crystal can be so doped or so heated isn't calculated.", "The remaining notes are on the crystal's structure and ground state.", "The gap in r²SCAN is typically 20 to 30% too narrow, by our tests."], "structure": {"cell": {"a": 5.859, "c": 14.459}, "sites": [["Ba", "2b", 0, 0, 0.25], ["Ba", "4f", "1/3", "2/3", 0.0891], ["Mg", "2a", 0, 0, 0], ["Sb", "4f", "1/3", "2/3", 0.6512], ["O", "6h", 0.5185, 0.037, 0.25], ["O", "12k", 0.1692, 0.3384, 0.5837]], "relaxed_in": "r²SCAN", "starting_structure": "a measured one from the Crystallography Open Database"}, "values": {"net_doping_per_cm3": [1e+18, 1e+19, 1e+20, 1e+21], "seebeck_coefficient_microvolt_per_K": {"300 K": [-379, -192, -58, null], "600 K": [-471, -277, -110, null], "900 K": [-526, -330, -151, null]}, "seebeck_coefficient_with_scattering_by_density_of_states_microvolt_per_K": {"300 K": [-332, -149, -32, null], "600 K": [-420, -227, -69, null], "900 K": [-471, -276, -102, null]}, "seebeck_coefficient_by_axis_microvolt_per_K": {"a": {"300 K": [-380, -192, -58, null], "600 K": [-471, -276, -109, null], "900 K": [-525, -329, -150, null]}, "c": {"300 K": [-379, -192, null, null], "600 K": [-472, -277, null, null], "900 K": [-528, -331, -153, null]}}, "conductivity_over_relaxation_time_1e18_per_ohm_m_s": {"300 K": [0.066, 0.66, 6.0, null], "600 K": [0.063, 0.63, 5.8, null], "900 K": [0.06, 0.6, 5.6, null]}, "conductivity_over_relaxation_time_by_axis_1e18_per_ohm_m_s": {"a": {"300 K": [0.063, 0.62, 5.7, null], "600 K": [0.06, 0.59, 5.5, null], "900 K": [0.057, 0.56, 5.3, null]}, "c": {"300 K": [0.073, 0.72, 6.6, null], "600 K": [0.069, 0.69, 6.5, null], "900 K": [0.066, 0.66, 6.3, null]}}, "fermi_level_above_the_conduction_band_bottom_eV": {"300 K": [-0.05, 0.02, 0.18, null], "600 K": [-0.15, -0.03, 0.16, null], "900 K": [-0.28, -0.1, 0.14, null]}, "conductivity_mass_in_electron_masses": {"300 K": [0.42, 0.43, 0.47, null], "600 K": [0.45, 0.45, 0.48, null], "900 K": [0.47, 0.47, 0.5, null]}, "seebeck_mass_in_electron_masses": {"300 K": [0.41, 0.41, 0.42, null], "600 K": [0.42, 0.42, 0.44, null], "900 K": [0.43, 0.43, 0.44, null]}, "highest_power_factor_over_relaxation_time_1e10_W_per_m_K2_s": {"300 K": 2.6, "600 K": 7.2, "900 K": 13}, "doping_at_that_power_factor_per_cm3": {"300 K": 2e+19, "600 K": 7e+19, "900 K": 1e+20}, "seebeck_coefficient_at_that_power_factor_microvolt_per_K": {"300 K": -132, "600 K": -133, "900 K": -138}, "gap_of_these_bands_eV": 3.81}, "ground_state": {"method": "r²SCAN", "program": "dft", "energy_above_hull_meV_per_atom": 0, "magnetic_order": "none"}, "notes_on_the_results": {"notes": ["The bands have a gap of 3.81 eV, against a gap of 3.80 eV without spin–orbit coupling.", "The sums count the calculated bands' states within 1.2 eV of the band edges, with BoltzTraP2's limit on the Fermi function's argument (fd._FD_XMAX) set to 60. For the second set, our script finds the mean squared velocity at each energy in bins of 0.005 meV, on up to eight randomly shifted k-meshes.", "BoltzTraP2 interpolated the bands from 91 k-points that symmetry leaves distinct, and misses further points near the edges by about 2 meV. The crystal's lattice planes lie up to 14.5 Å apart, so each k-point near a band edge was put on a line of 12 across the zone, at right angles to those planes. As a check, the sums were repeated with lines of half as many, and with a Fourier series that is smoother from one line to the next, each time with other random shifts. That changes the given tables of Seebeck coefficients and conductivities by 5% or less, with a coefficient's size taken as at least 86 μV/K and at most 500. Any that it changes by over 5%, or doesn't give, is null, as is an axis's coefficient wherever its conductivity is. So is any mass or power factor that rests on one, or itself changes by over 10%, or whose best doping isn't settled.", "A Seebeck coefficient is also null where the Fermi level would lie over 0.5 eV beyond the gap, which wasn't calculated."]}, "run_times": {"this_property": ["r²SCAN+SOC single point with band energies, 3 runs (30 atoms, 32 k-points): from 18 s (bands at 6 k-points) to 52 s (bands at 37 k-points) on 16 vCPUs (AMD EPYC), summing to 99 s.", "r²SCAN+SOC single point with band energies (30 atoms, 32 k-points, bands at 62 k-points): 2.3 min on 16 vCPUs (Intel Xeon).", "BoltzTraP2, band interpolation and Boltzmann transport, 3 runs (30 atoms, 27 bands): from 18 s to 24 s (both of those: 91 irreducible k-points) on 4 vCPUs (AMD EPYC), summing to 64 s.", "Together these used 68 vCPU-minutes."]}}